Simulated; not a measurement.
{"formula": "SrNi2Rh", "space_group": "R-3m", "property": "magnetic moments under pressure", "method": {"name": "r²SCAN, from cells of slightly less and more volume with the shape and atoms relaxed, at 0 K", "program": "dft", "known_error": "In our tests of r²SCAN on three strongly magnetic metals, the net moment's fall with pressure was within 12% of the measured one in two of them, but three times too small in YFe₂, and in 29 crystals whose d ln m/d ln V was 1 or more, another meta-GGA found no magnetic order in half, and typically differed by a factor of two in the rest."}, "caution": "Some of these results are doubtful; see the notes after them.", "structure": {"cell": {"a": 4.16, "c": 15.43}, "sites": [["Sr", "3a", 0, 0, 0], ["Ni", "6c", 0, 0, 0.185], ["Rh", "3b", 0, 0, 0.5]], "relaxed_in": "r²SCAN", "starting_structure": "a calculated one from the Alexandria database"}, "values": {"log_moment_slope_with_log_volume": 8.26, "hydrostatic_bulk_modulus_GPa": 74.2}, "ground_state": {"method": "r²SCAN", "program": "dft", "energy_above_hull_meV_per_atom": 48, "magnetic_order": "ferromagnetic", "kind_of_order_is_decided_in_this_method": false}, "notes_on_the_results": {"notes": ["With 2% less and more volume (steps of 0.02 in ln V), and the shape and atoms relaxed, in the same magnetic order, the pressure changes by +1.57 and −1.39 GPa, which is a bulk modulus of 74.2 GPa. Each 1% of volume changes a by 0.23% and c by 0.55%.", "The integral of the spin density's size, which is 0.28 μB per atom, changes by −13.01% when squeezed and by +20.03% when stretched, so d ln m/d ln V is 8.26. The net moment changes by −0.096 and +0.151 μB per formula unit.", "Its elastic constants didn't settle whether the structure is mechanically stable, and these results are for it with its symmetry kept.", "The remaining notes are on the crystal's structure and ground state.", "The magnetic order is undecided, since the lowest states are too close to rank with confidence. DFT often gives a metal weak moments that the real one lacks, so this one's may not be real."]}, "run_times": {"this_property": ["r²SCAN relaxation in a fixed cell, 5 runs (4 atoms, 3,125 k-points, spin-polarised): from 14 s (1 step) to 21 s (3 steps) on 16 vCPUs (AMD EPYC), summing to 87 s."]}}